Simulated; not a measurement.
{"formula": "AgZn2AlSe4", "space_group": "I-42m", "property": "quasiparticle band gap", "method": {"name": "G₀W₀ from r²SCAN with the DFT code's correction for the incomplete basis, without phonons or spin–orbit coupling, but for the values that name the coupling", "program": "The DFT code, with the basis correction from", "known_error": "In our tests on 29 compounds of Ag, G₀W₀ from r²SCAN with the basis correction and the self-energy's diagonal alone missed 16 measured band gaps by 0.2 eV on average (by 7% in the median) and by 0.4 at worst, and was too wide in 4 and too narrow in 12. It lay from 0.27 eV below to 0.70 eV above the 13 measured optical gaps, which excitons can lower, and differed from them by 9% in the median. Spin–orbit coupling was included in those tests."}, "notes": ["For the gap with spin–orbit coupling, each band edge is moved as the coupling moves it in r²SCAN.", "Excitons absorb light below this gap: by some tens of meV in a covalent semiconductor, by up to several tenths of an eV in an oxide, and by 1 to 4 eV where molecular ions or separate groups, such as NO₂⁻ or VO₄³⁻, hold them."], "values": {"band_gap_eV": 2.67, "gap_type": "direct", "valence_top_at": "Γ", "conduction_bottom_at": "Γ", "least_direct_gap_eV": 2.67, "numerical_error_eV": 0.26, "quasiparticle_weight_at_valence_top": 0.77, "quasiparticle_weight_at_conduction_bottom": 0.8, "gap_between_the_same_states_in_r²SCAN_eV": 1.66, "gap_between_the_same_states_with_bare_exchange_eV": 8.4, "band_gap_with_spin_orbit_eV": 2.61, "least_direct_gap_with_spin_orbit_eV": 2.61}, "structure": {"cell": {"a": 5.813, "c": 11.202}, "sites": [["Ag", "2a", 0, 0, 0], ["Zn", "4d", 0, 0.5, 0.25], ["Al", "2b", 0, 0, 0.5], ["Se", "8i", 0.2328, 0.2328, 0.3714]], "relaxed_in": "r²SCAN", "starting_structure": "a calculated one, made by putting other elements into a structure from the Materials Project or the Crystallography Open Database and relaxing it with the learned potential PET-OMat"}, "ground_state": {"method": "r²SCAN", "program": "dft", "energy_above_hull_meV_per_atom": 10, "band_gap_eV": 1.66, "magnetic_order": "none"}, "notes_on_the_results": {"notes": ["On 32 k-points, with the screening and the empty bands cut off at 100 eV, G₀W₀'s gap is an unconverged 2.40 eV between the final edge states. Extrapolating the mesh, from 16 and 32 points, changes that by +0.06 eV. The DFT code's own correction for the incomplete basis, taken from two further runs on that finer mesh, one without it and one with it and with the program's own choice of bands and screening cutoff, changes it by +0.21 eV. The numerical error is about ±0.26 eV, mostly from the basis. The basis's share of that error isn't measured for this crystal, but is taken as 40% of the correction, and at least 0.25 eV.", "The compact d levels of Ag and Zn converge very slowly with the basis in GW, so where they form a band edge, the gap rests on the DFT code's correction for that basis, and may be off by a few tenths of an eV. Its accuracy isn't established for Zn, where the error may be larger.", "As is usual, this G₀W₀ takes only the self-energy's diagonal, and linearises the quasiparticle equation. The weights Z are from the runs without the basis correction.", "The DFT code gives the quasiparticle levels and their correction for the basis, and our own scripts extrapolate them in k-points and interpolate them onto a denser mesh of k-points."]}, "run_times": {"this_property": ["G₀W₀@r²SCAN quasiparticle energies with their ground state, 2 runs (8 atoms, 485 bands, 100 eV screening cutoff): 16 s (16 k-points) and 27 s (32 k-points) on 4 vCPUs (AMD EPYC).", "r²SCAN single point with band energies, 2 runs (8 atoms, 75 k-points): 4 s (bands at 1 k-point) and 6 s (bands at 6 k-points) on 4 vCPUs.", "G₀W₀@r²SCAN quasiparticle energies without the basis correction, with their ground state (8 atoms, 32 k-points, 485 bands, 100 eV screening cutoff): 21 s on 4 vCPUs (Intel Xeon).", "G₀W₀@r²SCAN quasiparticle energies with the basis correction, with their ground state (8 atoms, 32 k-points, 307 bands, 101 eV screening cutoff): 20 s on 4 vCPUs (Intel Xeon).", "r²SCAN+SOC single point with band energies (8 atoms, 75 k-points, with a search for the band edges over many further k-points): 55 s on 4 vCPUs (Intel Xeon 6975P-C).", "Together these used 9.9 vCPU-minutes."]}}